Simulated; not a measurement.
{"formula": "Ag2GeF6", "space_group": "P2_1/c", "property": "orbital make-up of the electronic states", "method": {"name": "r²SCAN, with Löwdin's projections of the states", "program": "our DFT code", "known_error": "In our tests on 61 crystals, our DFT code and VASP agreed within 0.05 eV on a centre and 1 point on a share nine times in ten, but another choice of orbitals often changes a share by 10 to 60% of itself, and typically moves a centre by 0.1 eV, or by 0.3 for an early metal's d and 0.7 for a metal's p."}, "notes": ["Our DFT code projects the states on free atoms' orbitals, made orthogonal by Löwdin's method, and our own script averages over energy, so counts and shares are approximate.", "A shell's centre is the mean energy of the middle 80% of its filled states, over all its element's atoms, and its marks are the means around their 10% and 90% points. Its count includes its share of the bonds, so a formally empty shell has one too.", "What a shell has below the lowest energy that is counted, as in the 2s bands of N, O and F, is left out, so its count can be short.", "Energies are from the valence-band top, and states are counted down to −12 eV, or −17 for Ge 4s. A shell may have gaps between its marks, so its centre is a mean and needn't be a level. Weight in a distant band can pull a mark far out, and the centre too.", "The shares of the highest filled and the lowest empty state are means over any states that are degenerate with them. Those within 0.3 eV can differ, since a flatter band nearby can outweigh that state.", "The remaining notes are on the crystal's structure and ground state.", "The crystal lies 6 meV per atom above another structure of this formula, one from Alexandria in space group P2_1/c too but with its atoms arranged differently.", "r²SCAN puts Cu's and Ag's filled d levels too high, so such a compound's gap is typically 1 to 2 eV too narrow, and can close."], "caution": "Some of these results are doubtful; see the notes after them.", "structure": {"cell": {"a": 5.761, "b": 5.705, "c": 9.54, "beta": 125.2}, "sites": [["Ag", "4e", 0.2754, 0.044, 0.761], ["Ge", "2a", 0, 0, 0], ["F", "4e", 0.1223, 0.0342, 0.2206], ["F", "4e", 0.2257, 0.7463, 0.0575], ["F", "4e", 0.2871, 0.1852, 0.0399]], "relaxed_in": "r²SCAN", "starting_structure": "a calculated one from the Open Quantum Materials Database"}, "values": {"filled_shells": {"Ag 4d": {"electrons_per_atom": 10.0, "centre_eV": -0.41, "lower_mark_eV": -1.6, "upper_mark_eV": -0.1}, "Ge 4s": {"electrons_per_atom": 0.5, "centre_eV": -8.61, "lower_mark_eV": -8.7, "upper_mark_eV": -8.6}, "Ge 4p": {"electrons_per_atom": 0.7, "centre_eV": -5.96, "lower_mark_eV": -6.1, "upper_mark_eV": -5.0}, "F 2p": {"electrons_per_atom": 5.6, "centre_eV": -4.03, "lower_mark_eV": -6.2, "upper_mark_eV": -2.6}}, "shares_within_0.3_eV_of_the_valence_band_top_percent": {"Ag 4d": 88, "F 2p": 12, "the rest": 1}, "shares_within_0.3_eV_of_the_conduction_band_bottom_percent": {"Ge 4s": 8, "F 2p": 5, "the rest": 86}, "shares_of_the_highest_filled_state_percent": {"Ag 4d": 84, "F 2p": 16}, "shares_of_the_lowest_empty_state_percent": {"Ge 4s": 7, "F 2p": 4, "the rest": 89}}, "ground_state": {"method": "r²SCAN", "program": "our DFT code", "energy_above_hull_meV_per_atom": 6, "magnetic_order": "none"}, "notes_on_the_results": {"notes": ["The rest of the states lies in shells that aren't named, such as most elements' outer s, or in no orbital, as between the atoms. At the conduction-band bottom it is so large that the named shells are a poor description. Most metals' empty p shells aren't projected on, so their neighbours' counts and shares take in part of that weight."]}, "run_times": {"this_property": ["Our DFT code, r²SCAN single point with density of states (18 atoms, 100 k-points, 700-point k-mesh for the density of states): 41 s on 16 vCPUs (AMD EPYC)."]}}